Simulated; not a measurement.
{"material": "amorphous La₂Sn₂O₇ on 4H-SiC", "family": "amorphous insulators on GaN and silicon carbide", "design": {"channel": "4H-SiC", "host": "La", "guest": "Sn", "share": 0.5, "nitrogen": 0}, "what": "one cell of amorphous La₂Sn₂O₇", "formula": "La18Sn18O63", "method": "Quenched from the melt with the learned potential PET-MAD, which also gave the vibrations, and relaxed with its cell in r²SCAN (our DFT code). The gap with vibrations is from one snapshot, so its difference from the gap at rest is noisy. A gap is at Γ. It passes over one filled level for every 20 anions, and up to as many empty ones that are spread over fewer than ten atoms. The optical permittivity is from r²SCAN in VASP.", "check_against_measurements": {"summary": "Barriers for holes were compared with 18 photoemission values from three groups, mostly of simple oxides on GaN. A change of insulator within one group's values was 0.63 eV off, against 1.03 eV for predicting no change, but among the metal oxides alone it was hardly better than predicting no change. Barriers for electrons failed the same check (1.6 eV off, no better than no change), and oxynitrides, the interface's own dipole and the other properties are unchecked.", "properties": {"barrier for holes": {"bar": "missed, with an error in a change of 0.63 eV, where 0.5 was allowed and predicting no change gives 1.03", "least_change_taken_as_resolved": "0.65 eV"}}, "failed": {"barrier for electrons": "an error in a change of 1.63 eV, against a bar of 0.50 and 1.60 for predicting no change"}}, "known_limit": "Against 12 measured cases on GaN and SiC, ten of this method's conduction edges were within about 0.8 eV, as often high as low. MgO's was about 3 eV too low, and that of an oxide of Al and Ti 1.5 eV too high. So a change in the barrier for electrons between insulators was no better than predicting none.", "caveats": ["By our own rule, a cell is partly crystallised if its cations' strongest Bragg peak is over half a perfect crystal's. Glassy ones have 0.15 to 0.4 of it, and some lie between.", "The hybrid's gaps of these glasses can miss those of real films by about 2 eV either way. Silica's is 9.9 eV against a measured 8.9 (Afanas'ev and Stesmans, 2000), and MgO's barriers on GaN are 2.3 eV for holes and 0.1 for electrons, against a measured 1.2 and 2.8 (Supardan and colleagues, 2019)."], "quench_ps": 13.8, "partly_crystallised": false, "density_g_cm3": 6.445, "optical_permittivity_zz": 4.127, "gap_ev": {"r2scan": 2.778, "hse06": 3.751, "dielectric_dependent_pbe0": 4.418, "dielectric_dependent_pbe0_with_vibrations": 4.137}, "cations": {"La": {"anions_around": 7.444, "median_bond_angstrom": 2.493}, "Sn": {"anions_around": 5.667, "median_bond_angstrom": 2.073}}, "largest_force_left_ev_angstrom": 0.036, "structure_from_learned_potential": {"lattice_angstrom": [[11.341, 0.0, 0.0], [0.0, 11.341, 0.0], [0.0, 0.0, 11.341]], "sites_fractional": [["O", 0.8526, 0.7832, 0.5161], ["La", 0.7586, 0.9696, 0.5593], ["La", 0.9425, 0.7574, 0.7044], ["O", 0.8419, 0.1663, 0.6003], ["O", 0.3351, 0.663, 0.9943], ["O", 0.1922, 0.8228, 0.8886], ["O", 0.9114, 0.812, 0.9454], ["La", 0.3558, 0.4191, 0.0372], ["O", 0.6889, 0.3607, 0.0339], ["O", 0.0504, 0.7125, 0.1109], ["Sn", 0.7276, 0.4393, 0.8845], ["O", 0.5067, 0.3041, 0.7334], ["O", 0.6055, 0.1156, 0.9144], ["O", 0.4059, 0.0586, 0.2813], ["O", 0.2638, 0.3901, 0.3919], ["La", 0.0569, 0.4058, 0.7772], ["O", 0.8325, 0.9922, 0.7601], ["O", 0.2286, 0.8901, 0.1104], ["Sn", 0.0583, 0.8827, 0.0409], ["O", 0.0333, 0.3362, 0.5599], ["O", 0.5421, 0.7926, 0.9266], ["La", 0.606, 0.6685, 0.1168], ["O", 0.1065, 0.0441, 0.981], ["O", 0.563, 0.8832, 0.5159], ["Sn", 0.8645, 0.1637, 0.7807], ["O", 0.2461, 0.5225, 0.2003], ["O", 0.3731, 0.0039, 0.9245], ["O", 0.3355, 0.1145, 0.6917], ["Sn", 0.5302, 0.1783, 0.3205], ["Sn", 0.1344, 0.9081, 0.5048], ["La", 0.4488, 0.495, 0.3449], ["Sn", 0.3528, 0.7506, 0.5956], ["O", 0.4678, 0.16, 0.4922], ["O", 0.9014, 0.4645, 0.9252], ["O", 0.9925, 0.56, 0.6265], ["O", 0.0386, 0.6293, 0.853], ["O", 0.8117, 0.565, 0.3797], ["La", 0.9991, 0.193, 0.0912], ["O", 0.7472, 0.8485, 0.2877], ["O", 0.3836, 0.8762, 0.7123], ["O", 0.5207, 0.2145, 0.1452], ["Sn", 0.6763, 0.1824, 0.0583], ["La", 0.7196, 0.9334, 0.9111], ["O", 0.2126, 0.2844, 0.1328], ["Sn", 0.9049, 0.466, 0.5015], ["Sn", 0.3669, 0.8396, 0.9833], ["La", 0.2463, 0.7233, 0.2326], ["O", 0.364, 0.2367, 0.9367], ["Sn", 0.4177, 0.4564, 0.7042], ["Sn", 0.2126, 0.6435, 0.8702], ["O", 0.3064, 0.6104, 0.7195], ["La", 0.1745, 0.0233, 0.7888], ["O", 0.3379, 0.6608, 0.4403], ["O", 0.6835, 0.0045, 0.1119], ["Sn", 0.8016, 0.0162, 0.2498], ["Sn", 0.4643, 0.1534, 0.8188], ["O", 0.7496, 0.4879, 0.5945], ["O", 0.0418, 0.5162, 0.3736], ["O", 0.834, 0.1465, 0.9577], ["O", 0.9524, 0.976, 0.155], ["Sn", 0.9222, 0.6319, 0.9964], ["La", 0.7897, 0.4114, 0.2308], ["O", 0.8956, 0.0386, 0.4011], ["Sn", 0.5937, 0.685, 0.7971], ["O", 0.1695, 0.7487, 0.5931], ["La", 0.9151, 0.7305, 0.308], ["O", 0.0337, 0.203, 0.8032], ["Sn", 0.9678, 0.1918, 0.4623], ["La", 0.3159, 0.1079, 0.1017], ["O", 0.7259, 0.6176, 0.9104], ["La", 0.2651, 0.2313, 0.5162], ["La", 0.6739, 0.6663, 0.5066], ["La", 0.1783, 0.5426, 0.5251], ["O", 0.768, 0.316, 0.7681], ["O", 0.8174, 0.6173, 0.1376], ["O", 0.8037, 0.1941, 0.1908], ["O", 0.7211, 0.7818, 0.7264], ["La", 0.5331, 0.8896, 0.3122], ["O", 0.5781, 0.0645, 0.6957], ["O", 0.0441, 0.9271, 0.6581], ["Sn", 0.4489, 0.0009, 0.5944], ["O", 0.4421, 0.8105, 0.1457], ["O", 0.5102, 0.6668, 0.6432], ["O", 0.5094, 0.5075, 0.1462], ["O", 0.5687, 0.6714, 0.325], ["La", 0.6505, 0.3051, 0.5719], ["O", 0.6592, 0.0648, 0.361], ["O", 0.8426, 0.3205, 0.417], ["O", 0.1179, 0.0883, 0.5132], ["O", 0.0724, 0.2312, 0.3215], ["O", 0.5391, 0.514, 0.8331], ["O", 0.9818, 0.3918, 0.1586], ["O", 0.1024, 0.8184, 0.3589], ["Sn", 0.1307, 0.3934, 0.2604], ["O", 0.4893, 0.4513, 0.5453], ["O", 0.2585, 0.3863, 0.6587], ["O", 0.3182, 0.9162, 0.491], ["O", 0.2146, 0.4686, 0.8961], ["O", 0.5957, 0.3365, 0.357]]}, "structure_after_r2scan": {"lattice_angstrom": [[10.867, 0.292, 0.018], [0.292, 11.612, -0.158], [0.018, -0.158, 11.537]], "sites_fractional": [["O", 0.8582, 0.7787, 0.5091], ["La", 0.777, 0.9724, 0.5601], ["La", 0.954, 0.7498, 0.7033], ["O", 0.8331, 0.1672, 0.601], ["O", 0.3384, 0.6662, 0.0129], ["O", 0.1955, 0.8133, 0.8848], ["O", 0.9101, 0.8063, 0.9406], ["La", 0.3807, 0.4014, 0.0566], ["O", 0.6663, 0.364, 0.029], ["O", 0.052, 0.7132, 0.1069], ["Sn", 0.7336, 0.4375, 0.8933], ["O", 0.4996, 0.2969, 0.7398], ["O", 0.6157, 0.1365, 0.9047], ["O", 0.3887, 0.0768, 0.2874], ["O", 0.2753, 0.3837, 0.3913], ["La", 0.054, 0.3969, 0.7696], ["O", 0.83, 0.0027, 0.7704], ["O", 0.2253, 0.8886, 0.1066], ["Sn", 0.0534, 0.8806, 0.0335], ["O", 0.0243, 0.3321, 0.5618], ["O", 0.5367, 0.7788, 0.916], ["La", 0.6056, 0.6737, 0.1208], ["O", 0.1001, 0.035, 0.9679], ["O", 0.5777, 0.8907, 0.5175], ["Sn", 0.8607, 0.1687, 0.7819], ["O", 0.2489, 0.5168, 0.2068], ["O", 0.3913, 0.9981, 0.9278], ["O", 0.325, 0.1167, 0.6932], ["Sn", 0.5227, 0.1816, 0.3267], ["Sn", 0.1239, 0.9076, 0.4931], ["La", 0.453, 0.5019, 0.3583], ["Sn", 0.3446, 0.751, 0.5991], ["O", 0.4719, 0.1502, 0.5008], ["O", 0.9125, 0.4586, 0.9372], ["O", 0.9923, 0.5552, 0.6289], ["O", 0.0529, 0.6109, 0.8597], ["O", 0.8007, 0.5603, 0.375], ["La", 0.0021, 0.1913, 0.0934], ["O", 0.7506, 0.8496, 0.2704], ["O", 0.3583, 0.8857, 0.7058], ["O", 0.5169, 0.2196, 0.1515], ["Sn", 0.6786, 0.1874, 0.0558], ["La", 0.6887, 0.9372, 0.8923], ["O", 0.2185, 0.284, 0.1364], ["Sn", 0.9017, 0.4663, 0.4991], ["Sn", 0.3654, 0.8399, 0.9827], ["La", 0.25, 0.7181, 0.2232], ["O", 0.3579, 0.2294, 0.9439], ["Sn", 0.4003, 0.4468, 0.7276], ["Sn", 0.2296, 0.6365, 0.8777], ["O", 0.306, 0.6171, 0.7178], ["La", 0.164, 0.0146, 0.7769], ["O", 0.3347, 0.6596, 0.446], ["O", 0.6928, 0.0135, 0.0922], ["Sn", 0.8012, 0.0138, 0.2404], ["Sn", 0.4573, 0.1517, 0.8187], ["O", 0.742, 0.4998, 0.5911], ["O", 0.0416, 0.5128, 0.3803], ["O", 0.8447, 0.1849, 0.9574], ["O", 0.961, 0.9851, 0.1516], ["Sn", 0.9224, 0.6316, 0.994], ["La", 0.7756, 0.4094, 0.2327], ["O", 0.8971, 0.0414, 0.3948], ["Sn", 0.6073, 0.6728, 0.7913], ["O", 0.1567, 0.7528, 0.5869], ["La", 0.9148, 0.7176, 0.3038], ["O", 0.0394, 0.1984, 0.7866], ["Sn", 0.9621, 0.192, 0.4612], ["La", 0.3191, 0.1023, 0.1], ["O", 0.7375, 0.6152, 0.913], ["La", 0.2581, 0.2291, 0.5139], ["La", 0.6727, 0.6832, 0.5044], ["La", 0.1859, 0.54, 0.5268], ["O", 0.7852, 0.3319, 0.7629], ["O", 0.8201, 0.614, 0.1371], ["O", 0.8004, 0.1956, 0.1929], ["O", 0.7326, 0.7739, 0.7287], ["La", 0.5194, 0.8986, 0.3204], ["O", 0.5692, 0.0389, 0.715], ["O", 0.0168, 0.93, 0.6374], ["Sn", 0.4441, 0.997, 0.5971], ["O", 0.4539, 0.8315, 0.1396], ["O", 0.5151, 0.6869, 0.6437], ["O", 0.5266, 0.5084, 0.1671], ["O", 0.5567, 0.6918, 0.3248], ["La", 0.647, 0.3224, 0.5788], ["O", 0.6546, 0.0603, 0.3474], ["O", 0.8343, 0.3229, 0.4187], ["O", 0.117, 0.0837, 0.5128], ["O", 0.0844, 0.2333, 0.3358], ["O", 0.5574, 0.5093, 0.8217], ["O", 0.9769, 0.3839, 0.1727], ["O", 0.1018, 0.8163, 0.3486], ["Sn", 0.1346, 0.3885, 0.2668], ["O", 0.4674, 0.4551, 0.5651], ["O", 0.2419, 0.3869, 0.6584], ["O", 0.3201, 0.9078, 0.484], ["O", 0.2841, 0.4656, 0.8786], ["O", 0.5856, 0.3327, 0.3694]]}, "run_times": ["r²SCAN and HSE06 on the channel's crystal in our DFT code (8 atoms): 8 s on 16 vCPUs (Intel Xeon).", "melt, quench and vibrations of the glass with PET-MAD, 6 runs (99 atoms): 1,789 to 1,853 s each on 4 vCPUs (AMD EPYC).", "r²SCAN relaxation of the glass in our DFT code, 6 runs (99 atoms): 141 to 544 s each on 16 vCPUs (AMD EPYC).", "levels of the glass in our DFT code, once with HSE06 and twice with dielectric-dependent PBE0, 6 runs (99 atoms): 330 to 465 s each on 16 vCPUs (AMD EPYC).", "melt and quench of the insulator on the channel with PET-MAD, 10 runs (268 atoms): 688 to 6,165 s each on 16 vCPUs (AMD EPYC, Intel Xeon).", "r²SCAN relaxation of the stack in our DFT code, 10 runs (364 atoms): 269 to 639 s each on 16 vCPUs (AMD EPYC, Intel Xeon)."]}